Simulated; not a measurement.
{"formula": "CaPdZn3", "space_group": "Cmcm", "property": "Bader charges", "method": {"name": "r²SCAN, with Bader's analysis of the density", "program": "our DFT code", "known_error": "In our tests on over 100 crystals, our DFT code's and VASP's mean charges of an element differed by 0.01 e in the median, and by about 0.3 e at most, in perchlorates, where our DFT code's match a calculation with all the electrons."}, "notes": ["Sites are numbered by element in the order of the structure's list, and are given only where an element's atoms differ by 0.05 e or more.", "A Bader charge is not an oxidation state: in a salt it's usually smaller, and in an alloy it also counts how the atoms share the space.", "Our own script averages the atoms' charges, and gives any maximum of the density on a bond between two like atoms of a non-metal or metalloid to those atoms.", "Electrons between the atoms, as in an electride, count as an atom's unless the density has a maximum there."], "values": {"mean_charges_e": {"Ca": 1.37, "Pd": -0.81, "Zn": -0.19}, "charges_of_unlike_sites_e": {"Zn1": -0.15, "Zn2": -0.21}, "mean_basin_volumes_Å3": {"Ca": 14.4, "Pd": 20.8, "Zn": 18.8}}, "structure": {"cell": {"a": 5.68, "b": 11.95, "c": 5.401}, "sites": [["Ca", "4c", 0, 0.3958, 0.25], ["Pd", "4a", 0, 0, 0], ["Zn", "4c", 0, 0.8121, 0.25], ["Zn", "8g", 0.2375, 0.1447, 0.25]], "relaxed_in": "r²SCAN", "starting_structure": "a calculated one from the Alexandria database"}, "ground_state": {"method": "r²SCAN", "program": "our DFT code", "energy_above_hull_meV_per_atom": 94, "magnetic_order": "none"}, "run_times": {"this_property": ["Our DFT code, r²SCAN single point with Bader charges (10 atoms, 504 k-points): 44 s on 4 vCPUs (Intel Xeon)."]}}